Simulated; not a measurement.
{"formula": "Mg3ZnSe4", "space_group": "P-43m", "property": "point defect", "of": {"defect": "Al on Mg's site"}, "method": {"name": "DD-RSH-CAM supercell at one k-point, with the atoms held where r²SCAN+rVV10 left them after a search in PBEsol, and corrected for its size", "program": "VASP 6.6.1, with our DFT code for the band gap and the permittivities, and pydefect 0.10.1 for the correction", "known_error": "Seventeen donors' levels were 0.19 eV from measured ones on average, but the six deeper than 0.1 eV were 0.4 off and the worst 1.7."}, "notes": ["Charges from +1 to −1 were calculated, in a supercell of 48 atoms whose images lie 10.1 Å apart. There, at one mean-value k-point, away from Γ, VASP relaxed eleven defect structures with PBEsol, and then, with r²SCAN+rVV10, the best at each charge that the defect held. A relaxation stops, often at its first step in the second functional, once it is predicted to gain under 4 meV more in the first or 8 meV in the second, and that gain is counted. One that runs out of steps may have up to 50 meV left. The size correction (after Kumagai and Oba) uses a static permittivity of 7.3.", "Only the nearest neighbours are listed, so longer bonds may be left out.", "The remaining notes are on the crystal's structure and ground state.", "The gap in r²SCAN+rVV10 is typically 20 to 30% too narrow, by our tests."], "caution": "Some of these results are doubtful; see the notes after them.", "values": {"host_band_gap_eV": 4.12, "stable_charges": [1, 0, -1], "transition_levels": [{"charges": "+1/0", "above_valence_band_eV": 4.07, "below_conduction_band_eV": 0.05, "kind": "shallow donor"}, {"charges": "0/-1", "above_valence_band_eV": 4.08, "below_conduction_band_eV": 0.04}]}, "structure": {"cell": {"a": 5.857}, "sites": [["Mg", "3c", 0, 0.5, 0.5], ["Zn", "1a", 0, 0, 0], ["Se", "4e", 0.2434, 0.2434, 0.2434]], "relaxed_in": "r²SCAN+rVV10", "starting_structure": "a calculated one from the Alexandria database"}, "ground_state": {"method": "r²SCAN+rVV10", "program": "our DFT code", "energy_above_hull_meV_per_atom": 31, "magnetic_order": "none"}, "notes_on_the_results": {"notes": ["VASP then ran DD-RSH-CAM on three of the defect's structures and on the perfect cell, with the atoms held. Those are the states that were stable in r²SCAN or might become so, and the hybrid hasn't tested any other charge. The valence-band top is the perfect cell's highest level, moved by r²SCAN's step from its k-point to the true top, and the gap of 4.1 eV is DD-RSH-CAM's by our DFT code. DD-RSH-CAM's share of exact exchange falls from 100% at short range to 21% at long range, which is the inverse of the crystal's electronic permittivity, and is half way between at 0.4 Å.", "As the Fermi level rises through the gap, the defect's charge goes from +1 to 0, then −1. (+1/0) is shallow: no deeper state of its electron was found, and a hydrogen-like model with a calculated band mass of 0.2 free-electron masses binds it by roughly 0.052 eV. (0/−1) lies 4.08 eV above the valence-band top and 0.04 eV below the conduction-band bottom.", "Counting from the valence-band top, the study from r²SCAN+rVV10's energies, in HSE06's gap of 3.2 eV, has (+1/0) shallow, about 0.052 eV from the conduction-band bottom by a hydrogen-like model.", "At a charge of +1, it has 4 Se at 2.42 Å, where Mg had 4 Se at 2.56 Å. At a charge of −1, it has 3 Se at 2.50 to 2.54 Å and 2 Mg at 2.85 Å, where Mg had 4 Se at 2.56 Å (of which 1 Se is now 3.64 Å away), and lies 1.3 Å off the site.", "A shallow level's depth isn't the hybrid's own, since the model takes its mass and permittivity from the study in r²SCAN. The level (0/−1) lies so near the conduction-band bottom that the charge −1 may not be stable."]}, "run_times": {"this_property": ["Our DFT code, r²SCAN DFPT permittivity and Born charges with their ground state (8 atoms, 5×5×5 k-mesh, further k-points of its own for the field's response): 39 s on 4 vCPUs (Intel Xeon Platinum 8259CL).", "Our DFT code, RPA@r²SCAN dielectric matrix at one q-point with its ground state (8 atoms, 4 k-points, 838 empty bands, 150 eV screening cutoff): 11 s on 16 vCPUs (AMD EPYC).", "Our DFT code, DD-RSH-CAM single point (8 atoms, 54 k-points): 12 s on 16 vCPUs (AMD EPYC).", "Our DFT code, r²SCAN single point, 2 runs (8 atoms): 7 s (54 k-points) and 27 s (256 k-points) on 4 vCPUs.", "Our DFT code, r²SCAN single point with band energies, 3 runs (8 atoms): from 4 s (54 k-points, bands at 2 k-points) to 9 s (54 k-points, bands at 19 k-points) on 4 vCPUs, summing to 21 s.", "Our DFT code, HSE06 single point (8 atoms, 54 k-points): 9 s on 16 vCPUs (AMD EPYC).", "Our DFT code, r²SCAN DFPT Γ-point phonons, permittivity and Born charges with their ground state (8 atoms, 5×5×5 k-mesh, further k-points of its own for the field's response): 71 s on 4 vCPUs (Intel Xeon 6975P-C).", "pydefect, finite-size charge corrections, 18 runs: 2 to 3 s each on 4 vCPUs (AMD EPYC), summing to 41 s.", "Its runs, timed or not, include those on the perfect crystal, and the semilocal search for the defect's structures."]}}